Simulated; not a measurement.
{"material": "Al₀.₃₇₅Ga₀.₆₂₅As/ZnS₀.₂₅Se₀.₇₅ on GaAs(110)", "family": "junctions between semiconductors of different families", "design": {"substrate": "GaAs", "face": "110", "first": "Al0.375Ga0.625As", "second": "ZnS0.25Se0.75"}, "junction": "Al₀.₃₇₅Ga₀.₆₂₅As/ZnS₀.₂₅Se₀.₇₅ on GaAs(110)", "substrate": "GaAs", "face": "110", "method": "VASP. Each layer is strained to the substrate's lattice and relaxed in r²SCAN+rVV10. Its band edges are HSE06's, plus the shift that spin–orbit coupling gives the valence edge in r²SCAN. A superlattice of the two, relaxed in r²SCAN, lines them up. An alloy's conduction edge is the centre of its lowest unfolded valley. Its valence edge comes from the centre of its cell's three top levels, split again by the standard three-band formula, with its parents' calculated splitting under this strain and the cell's own strength of spin–orbit coupling.", "check_against_measurements": {"summary": "Against 14 measured junctions between families, the barrier for holes missed by 0.38 eV on average and by up to 0.75. Ten have germanium or its tin alloy as one side, six of them from one laboratory, and all ten steps came out too large in size. Only two join a III–V to a II–VI, and both came out about 0.2 eV too small. The other two, with silicon and copper chloride, came out 0.6 eV too small, and silicon-rich layers were left out of these rules after that was seen. Ten were measured on (001), where the offset depends on the interface's make-up, and all were calculated on (110). Barriers for electrons missed by 0.34 on average, their changes were no better than predicting none, and the gaps weren't scored.", "properties": {"barrier for holes": {"bar": "missed, with values 0.38 eV off on average against a bar of 0.34, though its error in a change is 0.17 where predicting no change has 0.49", "least_change_taken_as_resolved": "0.65 eV"}}, "failed": {"barrier for electrons": "an error in a change of 0.34 eV, against a bar of 0.17 and 0.33 for predicting no change"}}, "limits": "The atoms are at rest and the interfaces abrupt. Each layer is taken as coherent and uniform, whether or not it could be grown so. This method's gaps are mostly too small, by up to about 0.3 eV in cubic III–V compounds, 0.5 in cubic II–VI ones and 0.9 in ZnO, so it can close a narrow gap that is really open. Real interfaces between families mix and dope each other, which is left out. Against the centre of the top levels in cells of 256 atoms, in r²SCAN without spin–orbit coupling, an alloy's valence edge was mostly within 0.04 eV, but up to 0.12 too low in alloys of very unlike anions, whose highest, partly localised level lay up to 0.18 above it. The small cell also mixes the valleys, so the conduction edge can lie 0.3 eV above the cell's lowest level, and is then uncertain by about 0.1.", "definition": "A barrier is the step in energy that a carrier meets in passing from the first layer into the second, as the mean of the superlattice's two interfaces. For electrons it is the second layer's conduction edge less the first's, and for holes the first layer's valence edge less the second's.", "barriers_eV": {"HSE06": {"electrons": -0.344, "holes": 0.871}, "HSE06 with spin–orbit coupling": {"electrons": -0.344, "holes": 0.9}}, "alignment_as_calculated": "of type II, with electrons in the second layer and holes in the first, whose edges lie 1.47 eV apart, though its smaller barrier is near enough to zero for the method's error to change the type", "first_layer": {"material": "Al0.375Ga0.625As", "cell": "one special quasirandom structure of 32 atoms", "unstrained_a_by_Vegards_law_A": 5.656, "mean_strain_in_plane_percent": -0.09, "strain_along_growth_axis_percent": 0.09, "mean_tensile_stress_in_plane_GPa": -0.2, "mean_bond_lengths_A": {"Al–As": 2.448, "Ga–As": 2.449}, "band_gap_eV": {"HSE06": 1.913, "HSE06 with spin–orbit coupling": 1.811}, "HSE06_valleys_above_conduction_edge_eV": {"Γ": [0.0], "X": [0.14, 0.14, 0.12], "Δ": [0.18, 0.18, 0.16], "L": [0.21, 0.21, 0.2, 0.2]}, "splitting_of_top_two_valence_bands_from_its_parents_under_this_strain_eV": 0.007, "small_cells_own_highest_level_above_the_valence_edge_eV": -0.001, "structure_before_relaxing": {"cell_A": [[7.992, 0.0, 0.0], [0.0, 11.302, 0.0], [0.0, 0.0, 8.003]], "symbols": ["Al", "As", "Al", "As", "Ga", "As", "Al", "As", "Al", "As", "Ga", "As", "Al", "As", "Ga", "As", "Ga", "As", "Ga", "As", "Ga", "As", "Ga", "As", "Al", "As", "Ga", "As", "Ga", "As", "Ga", "As"], "positions_A": [[0.0, 0.0, 1.0], [0.0, 1.413, 3.001], [1.998, 2.826, 3.001], [1.998, 4.238, 1.0], [0.0, 0.0, 5.002], [0.0, 1.413, 7.003], [1.998, 2.826, 7.003], [1.998, 4.238, 5.002], [0.0, 5.651, 1.0], [0.0, 7.064, 3.001], [1.998, 8.476, 3.001], [1.998, 9.889, 1.0], [0.0, 5.651, 5.002], [0.0, 7.064, 7.003], [1.998, 8.476, 7.003], [1.998, 9.889, 5.002], [3.996, 0.0, 1.0], [3.996, 1.413, 3.001], [5.994, 2.826, 3.001], [5.994, 4.238, 1.0], [3.996, 0.0, 5.002], [3.996, 1.413, 7.003], [5.994, 2.826, 7.003], [5.994, 4.238, 5.002], [3.996, 5.651, 1.0], [3.996, 7.064, 3.001], [5.994, 8.476, 3.001], [5.994, 9.889, 1.0], [3.996, 5.651, 5.002], [3.996, 7.064, 7.003], [5.994, 8.476, 7.003], [5.994, 9.889, 5.002]]}, "structure_after_relaxing": {"cell_A": [[7.992, 0.0, 0.0], [0.0, 11.302, 0.0], [0.0, 0.0, 8.006]], "symbols": ["Al", "As", "Al", "As", "Ga", "As", "Al", "As", "Al", "As", "Ga", "As", "Al", "As", "Ga", "As", "Ga", "As", "Ga", "As", "Ga", "As", "Ga", "As", "Al", "As", "Ga", "As", "Ga", "As", "Ga", "As"], "positions_A": [[-0.004, -0.001, 1.001], [0.002, 1.411, 3.002], [1.998, 2.828, 3.004], [1.997, 4.237, 1.001], [-0.003, -0.001, 5.004], [0.002, 1.411, 7.006], [1.998, 2.828, 7.004], [1.998, 4.239, 5.004], [0.001, 5.654, 1.001], [-0.001, 7.064, 3.002], [2.0, 8.479, 3.004], [1.997, 9.89, 1.001], [0.002, 5.657, 5.004], [-0.001, 7.064, 7.006], [2.0, 8.479, 7.004], [1.999, 9.891, 5.004], [3.999, -0.004, 1.001], [3.993, 1.41, 3.002], [5.992, 2.821, 3.004], [5.994, 4.239, 1.001], [3.999, -0.002, 5.004], [3.993, 1.41, 7.005], [5.992, 2.821, 7.004], [5.996, 4.24, 5.004], [3.995, 5.65, 1.001], [3.997, 7.062, 3.001], [5.992, 8.479, 3.004], [5.994, 9.887, 1.001], [3.997, 5.654, 5.004], [3.997, 7.062, 7.006], [5.992, 8.479, 7.004], [5.994, 9.888, 5.004]]}}, "second_layer": {"material": "ZnS0.25Se0.75", "cell": "one special quasirandom structure of 32 atoms", "unstrained_a_by_Vegards_law_A": 5.578, "mean_strain_in_plane_percent": 1.31, "strain_along_growth_axis_percent": -0.95, "mean_tensile_stress_in_plane_GPa": 1.7, "mean_bond_lengths_A": {"Zn–S": 2.36, "Zn–Se": 2.453}, "band_gap_eV": {"HSE06": 2.441, "HSE06 with spin–orbit coupling": 2.367}, "HSE06_valleys_above_conduction_edge_eV": {"Γ": [0.0], "L": [1.18, 1.18, 1.35, 1.35], "X": [1.38, 1.38, 1.38], "Δ": [1.5, 1.5, 1.5]}, "splitting_of_top_two_valence_bands_from_its_parents_under_this_strain_eV": 0.097, "small_cells_own_highest_level_above_the_valence_edge_eV": 0.022, "structure_before_relaxing": {"cell_A": [[7.992, 0.0, 0.0], [0.0, 11.302, 0.0], [0.0, 0.0, 7.827]], "symbols": ["Zn", "S", "Zn", "S", "Zn", "Se", "Zn", "Se", "Zn", "Se", "Zn", "S", "Zn", "Se", "Zn", "S", "Zn", "Se", "Zn", "Se", "Zn", "Se", "Zn", "Se", "Zn", "Se", "Zn", "Se", "Zn", "Se", "Zn", "Se"], "positions_A": [[0.0, 0.0, 0.978], [0.0, 1.413, 2.935], [1.998, 2.826, 2.935], [1.998, 4.238, 0.978], [0.0, 0.0, 4.892], [0.0, 1.413, 6.849], [1.998, 2.826, 6.849], [1.998, 4.238, 4.892], [0.0, 5.651, 0.978], [0.0, 7.064, 2.935], [1.998, 8.476, 2.935], [1.998, 9.889, 0.978], [0.0, 5.651, 4.892], [0.0, 7.064, 6.849], [1.998, 8.476, 6.849], [1.998, 9.889, 4.892], [3.996, 0.0, 0.978], [3.996, 1.413, 2.935], [5.994, 2.826, 2.935], [5.994, 4.238, 0.978], [3.996, 0.0, 4.892], [3.996, 1.413, 6.849], [5.994, 2.826, 6.849], [5.994, 4.238, 4.892], [3.996, 5.651, 0.978], [3.996, 7.064, 2.935], [5.994, 8.476, 2.935], [5.994, 9.889, 0.978], [3.996, 5.651, 4.892], [3.996, 7.064, 6.849], [5.994, 8.476, 6.849], [5.994, 9.889, 4.892]]}, "structure_after_relaxing": {"cell_A": [[7.992, 0.0, 0.0], [0.0, 11.302, 0.0], [0.0, 0.0, 7.813]], "symbols": ["Zn", "S", "Zn", "S", "Zn", "Se", "Zn", "Se", "Zn", "Se", "Zn", "S", "Zn", "Se", "Zn", "S", "Zn", "Se", "Zn", "Se", "Zn", "Se", "Zn", "Se", "Zn", "Se", "Zn", "Se", "Zn", "Se", "Zn", "Se"], "positions_A": [[0.07, -0.005, 1.037], [0.037, 1.402, 2.921], [1.94, 2.809, 2.869], [1.989, 4.23, 0.991], [0.076, 0.003, 4.82], [0.031, 1.401, 6.843], [1.995, 2.864, 6.901], [1.991, 4.226, 4.872], [0.072, 5.599, 0.978], [0.03, 7.092, 2.917], [1.993, 8.575, 2.93], [1.984, 9.912, 0.985], [0.012, 5.653, 4.884], [0.031, 7.091, 6.851], [1.985, 8.584, 6.837], [1.984, 9.911, 4.875], [3.924, -0.061, 0.982], [3.972, 1.412, 2.923], [6.066, 2.728, 2.924], [6.002, 4.235, 0.989], [3.918, -0.051, 4.877], [3.965, 1.404, 6.844], [5.997, 2.781, 6.841], [6.002, 4.228, 4.87], [3.923, 5.591, 0.986], [3.961, 7.096, 2.917], [5.992, 8.457, 2.92], [6.004, 9.93, 0.984], [3.985, 5.646, 4.876], [3.963, 7.094, 6.85], [6.002, 8.468, 6.846], [6.005, 9.924, 4.875]]}}, "superlattice_before_relaxing": {"cell_A": [[7.992, 0.0, 0.0], [0.0, 11.302, 0.0], [0.0, 0.0, 31.639]], "symbols": ["Al", "As", "Al", "As", "Ga", "As", "Al", "As", "Al", "As", "Ga", "As", "Al", "As", "Ga", "As", "Ga", "As", "Ga", "As", "Ga", "As", "Ga", "As", "Al", "As", "Ga", "As", "Ga", "As", "Ga", "As", "Al", "As", "Al", "As", "Ga", "As", "Al", "As", "Al", "As", "Ga", "As", "Al", "As", "Ga", "As", "Ga", "As", "Ga", "As", "Ga", "As", "Ga", "As", "Al", "As", "Ga", "As", "Ga", "As", "Ga", "As", "Zn", "S", "Zn", "S", "Zn", "Se", "Zn", "Se", "Zn", "Se", "Zn", "S", "Zn", "Se", "Zn", "S", "Zn", "Se", "Zn", "Se", "Zn", "Se", "Zn", "Se", "Zn", "Se", "Zn", "Se", "Zn", "Se", "Zn", "Se", "Zn", "S", "Zn", "S", "Zn", "Se", "Zn", "Se", "Zn", "Se", "Zn", "S", "Zn", "Se", "Zn", "S", "Zn", "Se", "Zn", "Se", "Zn", "Se", "Zn", "Se", "Zn", "Se", "Zn", "Se", "Zn", "Se", "Zn", "Se"], "positions_A": [[7.988, 11.301, 1.001], [0.002, 1.411, 3.002], [1.998, 2.828, 3.004], [1.997, 4.237, 1.001], [7.989, 11.301, 5.004], [0.002, 1.411, 7.006], [1.998, 2.828, 7.004], [1.998, 4.239, 5.004], [0.001, 5.654, 1.001], [7.991, 7.064, 3.002], [2.0, 8.479, 3.004], [1.997, 9.89, 1.001], [0.002, 5.657, 5.004], [7.991, 7.064, 7.006], [2.0, 8.479, 7.004], [1.999, 9.891, 5.004], [3.999, 11.298, 1.001], [3.993, 1.41, 3.002], [5.992, 2.821, 3.004], [5.994, 4.239, 1.001], [3.999, 11.3, 5.004], [3.993, 1.41, 7.005], [5.992, 2.821, 7.004], [5.996, 4.24, 5.004], [3.995, 5.65, 1.001], [3.997, 7.062, 3.001], [5.992, 8.479, 3.004], [5.994, 9.887, 1.001], [3.997, 5.654, 5.004], [3.997, 7.062, 7.006], [5.992, 8.479, 7.004], [5.994, 9.888, 5.004], [7.988, 11.301, 9.007], [0.002, 1.411, 11.008], [1.998, 2.828, 11.01], [1.997, 4.237, 9.007], [7.989, 11.301, 13.01], [0.002, 1.411, 15.012], [1.998, 2.828, 15.01], [1.998, 4.239, 13.01], [0.001, 5.654, 9.007], [7.991, 7.064, 11.008], [2.0, 8.479, 11.01], [1.997, 9.89, 9.007], [0.002, 5.657, 13.01], [7.991, 7.064, 15.012], [2.0, 8.479, 15.01], [1.999, 9.891, 13.01], [3.999, 11.298, 9.007], [3.993, 1.41, 11.008], [5.992, 2.821, 11.01], [5.994, 4.239, 9.007], [3.999, 11.3, 13.01], [3.993, 1.41, 15.012], [5.992, 2.821, 15.01], [5.996, 4.24, 13.01], [3.995, 5.65, 9.007], [3.997, 7.062, 11.007], [5.992, 8.479, 11.01], [5.994, 9.887, 9.007], [3.997, 5.654, 13.01], [3.997, 7.062, 15.012], [5.992, 8.479, 15.01], [5.994, 9.888, 13.01], [0.07, 11.297, 17.049], [0.037, 1.402, 18.933], [1.94, 2.809, 18.881], [1.989, 4.23, 17.004], [0.076, 0.003, 20.833], [0.031, 1.401, 22.855], [1.995, 2.864, 22.914], [1.991, 4.226, 20.884], [0.072, 5.599, 16.99], [0.03, 7.092, 18.929], [1.993, 8.575, 18.942], [1.984, 9.912, 16.997], [0.012, 5.653, 20.896], [0.031, 7.091, 22.863], [1.985, 8.584, 22.849], [1.984, 9.911, 20.887], [3.924, 11.241, 16.995], [3.972, 1.412, 18.935], [6.066, 2.728, 18.936], [6.002, 4.235, 17.002], [3.918, 11.251, 20.889], [3.965, 1.404, 22.856], [5.997, 2.781, 22.853], [6.002, 4.228, 20.882], [3.923, 5.591, 16.999], [3.961, 7.096, 18.929], [5.992, 8.457, 18.932], [6.004, 9.93, 16.996], [3.985, 5.646, 20.888], [3.963, 7.094, 22.862], [6.002, 8.468, 22.858], [6.005, 9.924, 20.887], [0.07, 11.297, 24.862], [0.037, 1.402, 26.746], [1.94, 2.809, 26.695], [1.989, 4.23, 24.817], [0.076, 0.003, 28.646], [0.031, 1.401, 30.669], [1.995, 2.864, 30.727], [1.991, 4.226, 28.698], [0.072, 5.599, 24.804], [0.03, 7.092, 26.743], [1.993, 8.575, 26.756], [1.984, 9.912, 24.811], [0.012, 5.653, 28.71], [0.031, 7.091, 30.676], [1.985, 8.584, 30.662], [1.984, 9.911, 28.7], [3.924, 11.241, 24.808], [3.972, 1.412, 26.748], [6.066, 2.728, 26.75], [6.002, 4.235, 24.815], [3.918, 11.251, 28.703], [3.965, 1.404, 30.67], [5.997, 2.781, 30.667], [6.002, 4.228, 28.695], [3.923, 5.591, 24.812], [3.961, 7.096, 26.743], [5.992, 8.457, 26.745], [6.004, 9.93, 24.81], [3.985, 5.646, 28.701], [3.963, 7.094, 30.676], [6.002, 8.468, 30.672], [6.005, 9.924, 28.701]]}, "superlattice_after_relaxing": {"cell_A": [[7.992, 0.0, 0.0], [0.0, 11.302, 0.0], [0.0, 0.0, 31.639]], "symbols": ["Al", "As", "Al", "As", "Ga", "As", "Al", "As", "Al", "As", "Ga", "As", "Al", "As", "Ga", "As", "Ga", "As", "Ga", "As", "Ga", "As", "Ga", "As", "Al", "As", "Ga", "As", "Ga", "As", "Ga", "As", "Al", "As", "Al", "As", "Ga", "As", "Al", "As", "Al", "As", "Ga", "As", "Al", "As", "Ga", "As", "Ga", "As", "Ga", "As", "Ga", "As", "Ga", "As", "Al", "As", "Ga", "As", "Ga", "As", "Ga", "As", "Zn", "S", "Zn", "S", "Zn", "Se", "Zn", "Se", "Zn", "Se", "Zn", "S", "Zn", "Se", "Zn", "S", "Zn", "Se", "Zn", "Se", "Zn", "Se", "Zn", "Se", "Zn", "Se", "Zn", "Se", "Zn", "Se", "Zn", "Se", "Zn", "S", "Zn", "S", "Zn", "Se", "Zn", "Se", "Zn", "Se", "Zn", "S", "Zn", "Se", "Zn", "S", "Zn", "Se", "Zn", "Se", "Zn", "Se", "Zn", "Se", "Zn", "Se", "Zn", "Se", "Zn", "Se", "Zn", "Se"], "positions_A": [[7.993, 11.335, 1.058], [0.002, 1.504, 3.009], [1.996, 2.925, 3.026], [2.0, 4.298, 1.017], [7.99, 11.389, 5.012], [0.003, 1.495, 7.018], [1.997, 2.914, 7.03], [1.997, 4.321, 5.034], [0.004, 5.683, 1.05], [7.989, 7.141, 3.012], [1.996, 8.56, 3.017], [1.989, 9.934, 0.999], [0.003, 5.738, 5.016], [7.991, 7.147, 7.013], [1.998, 8.565, 7.022], [1.997, 9.973, 5.019], [3.996, 11.295, 1.116], [3.993, 1.508, 3.026], [5.994, 2.921, 3.025], [5.993, 4.299, 1.009], [3.997, 11.387, 5.021], [3.99, 1.495, 7.019], [5.991, 2.903, 7.024], [5.996, 4.323, 5.031], [3.992, 5.687, 1.047], [3.997, 7.148, 3.009], [5.995, 8.565, 3.039], [6.004, 9.935, 1.029], [3.996, 5.738, 5.013], [3.995, 7.146, 7.016], [5.992, 8.562, 7.027], [5.994, 9.974, 5.033], [7.988, 11.388, 9.018], [-0.001, 1.492, 11.019], [1.997, 2.907, 11.037], [1.995, 4.319, 9.035], [7.994, 11.394, 13.029], [0.028, 1.462, 15.043], [1.998, 2.9, 15.023], [1.998, 4.323, 13.036], [0.0, 5.737, 9.01], [7.986, 7.146, 11.005], [1.998, 8.557, 11.031], [1.995, 9.974, 9.029], [0.009, 5.745, 13.004], [8.009, 7.101, 15.022], [1.997, 8.519, 14.996], [1.999, 9.977, 13.033], [3.998, 11.38, 9.012], [3.995, 1.495, 11.006], [5.992, 2.911, 11.025], [5.994, 4.324, 9.022], [3.993, 11.398, 13.008], [3.965, 1.459, 15.022], [5.992, 2.8, 14.944], [5.996, 4.328, 13.029], [3.993, 5.73, 9.011], [3.999, 7.146, 11.005], [5.992, 8.569, 11.024], [5.995, 9.974, 9.023], [3.991, 5.747, 13.008], [3.981, 7.097, 15.038], [5.996, 8.466, 14.952], [5.992, 9.975, 13.028], [0.07, 11.297, 16.959], [0.035, 1.315, 18.929], [1.944, 2.704, 18.869], [1.987, 4.161, 16.971], [0.073, -0.077, 20.825], [0.027, 1.317, 22.847], [1.994, 2.776, 22.884], [1.991, 4.144, 20.855], [0.06, 5.6, 16.906], [0.031, 7.011, 18.919], [1.992, 8.494, 18.928], [1.987, 9.856, 16.986], [0.012, 5.575, 20.883], [0.033, 7.007, 22.854], [1.99, 8.499, 22.828], [1.984, 9.834, 20.872], [3.925, 11.24, 16.889], [3.976, 1.321, 18.918], [6.067, 2.637, 18.921], [6.002, 4.18, 16.999], [3.919, 11.173, 20.878], [3.968, 1.32, 22.849], [5.997, 2.704, 22.832], [6.003, 4.149, 20.86], [3.933, 5.585, 16.919], [3.955, 7.011, 18.922], [5.988, 8.365, 18.906], [6.003, 9.873, 16.978], [3.985, 5.565, 20.878], [3.965, 7.007, 22.855], [6.002, 8.385, 22.832], [6.003, 9.839, 20.861], [0.066, 11.206, 24.849], [0.038, 1.313, 26.737], [1.943, 2.72, 26.67], [1.989, 4.142, 24.792], [0.067, -0.094, 28.633], [0.008, 1.354, 30.648], [2.013, 2.819, 30.756], [1.989, 4.127, 28.675], [0.071, 5.516, 24.797], [0.032, 7.002, 26.746], [1.994, 8.486, 26.728], [1.986, 9.827, 24.789], [0.007, 5.548, 28.706], [0.01, 7.043, 30.663], [1.997, 8.555, 30.658], [1.986, 9.832, 28.661], [3.928, 11.157, 24.802], [3.974, 1.324, 26.749], [6.069, 2.639, 26.736], [6.003, 4.147, 24.803], [3.927, 11.165, 28.71], [3.992, 1.345, 30.676], [5.984, 2.816, 30.753], [6.005, 4.131, 28.681], [3.925, 5.504, 24.802], [3.958, 7.0, 26.743], [5.989, 8.361, 26.733], [6.004, 9.834, 24.796], [3.991, 5.529, 28.691], [3.986, 7.038, 30.649], [5.993, 8.501, 30.741], [6.004, 9.835, 28.683]]}, "run_times": ["r²SCAN+rVV10 relaxation of a strained layer in VASP, 2 runs (32 atoms): 608 to 2,936 s each on 16 vCPUs (AMD EPYC).", "r²SCAN and HSE06 levels of a strained layer in VASP, 2 runs (32 atoms): 1,344 to 2,087 s each on 16 vCPUs (AMD EPYC).", "r²SCAN levels of a strained layer, without and with spin–orbit coupling, in VASP, 2 runs (32 atoms): 402 to 962 s each on 16 vCPUs (AMD EPYC).", "r²SCAN relaxation of the superlattice in VASP (128 atoms): 2,646 s on 60 vCPUs (Intel Xeon)."]}